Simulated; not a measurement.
{"formula": "LaIn3", "space_group": "Pm-3m", "property": "relaxed structure and ground state", "method": {"name": "LDA", "program": "dft", "in_general": "The crystal is relaxed with density functional theory in a plane-wave PAW code, using LDA, the local density approximation, with spin. DFT starts from a learned potential's guess (PET-MAD or PET-OMat) where that lies near the starting structure, and from the starting structure too where the guess goes far. A few collinear magnetic orders are tried wherever a moment survives, and the relaxation keeps the starting symmetry unless such an order lowers it. All this is at 0 K, for perfectly ordered crystals, without zero-point energy, spin–orbit coupling, a Hubbard U or long-range dispersion forces.", "caveats": ["Its PAW files were made for PBE, and in tests two programs' LDA formation energies typically differed by 0.01 eV per atom, and by 0.02 in oxides."]}, "values": {"volume_Å3_per_atom": 25.24, "density_g_per_cm3": 7.95, "formation_energy_eV_per_atom": -0.533, "band_gap_eV": 0.0, "magnetic_order": "none"}, "structure": {"cell": {"a": 4.656}, "sites": [["La", "1a", 0, 0, 0], ["In", "3c", 0, 0.5, 0.5]], "relaxed_in": "LDA", "starting_structure": "a calculated one from the Materials Project", "before_relaxation": {"space_group": "Pm-3m", "cell": {"a": 4.774}, "sites": [["La", "1a", 0, 0, 0], ["In", "3c", 0, 0.5, 0.5]]}}, "notes_on_the_results": {"notes": ["Relaxed LaIn₃: space group Pm-3m, 4 atoms in the primitive cell, 25.24 Å³ per atom, 7.95 g/cm³", "Neighbours: La has 12 In at 3.29 Å [cuboctahedron]. In has 4 La at 3.29 Å and 8 In at 3.29 Å [cuboctahedron].", "Formation energy: −0.533 eV per atom, from double hcp La (space group P6_3/mmc) and tetragonal In (space group I4/mmm).", "Magnetism: no moments. No lower state came from starting with parallel or opposed spins.", "Band gap (LDA): none, so it is a metal. The density of states at the Fermi level, averaged over about 0.1 eV, is 0.59 per eV per atom."]}, "run_times": {"this_calculation": ["LDA single point, 8 runs: from 3 s (4 atoms, 500 k-points, spin-polarised, light settings) to 8 s (8 atoms, 216 k-points, spin-polarised, light settings) on 4 vCPUs, summing to 39 s.", "LDA relaxation, 2 runs (4 atoms, 4 steps): 5 s (500 k-points) and 7 s (2,000 k-points) on 4 vCPUs.", "LDA single point with band energies (4 atoms, 500 k-points, bands at 85 k-points): 5 s on 4 vCPUs (AMD EPYC).", "Together these used 3.7 vCPU-minutes."]}}